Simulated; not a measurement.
{"formula": "CaIn3Bi4", "space_group": "C2/m", "property": "surface energy and work function", "of": {"face": "(2 0 -1)", "terminations": ["In, with Bi at 0.69 Å beneath it as cut", "Bi, with In at 0.58 Å beneath it as cut"]}, "method": {"name": "r²SCAN+rVV10 on a slab", "program": "dft", "known_error": "In our r²SCAN tests, work functions were 0.2 eV too low on average and up to 0.7 (37 faces of 16 crystals), and five elements' mean surface energies within 21% of measurement; compounds' are untested."}, "notes": ["The surface stress is rough: in our test on one face of a metal, it went from 0.8 to 1.9 N/m with the mesh and the thickness.", "The cut breaks 23.5 In–Bi (3.38 to 3.60 Å), 4.7 Bi–Bi (3.35 Å), 4.7 Ca–Bi (3.48 Å) and 4.7 In–In (3.32 Å) bonds per nm², for the two new faces together.", "The slab's two sides differ, so its energy and stress are their means, and any pair of numbers is in the order of the terminations.", "The slab is bare and stoichiometric. A learned potential (PET-OMat) chose its cut and starting positions, from which r²SCAN+rVV10 relaxed it, with its middle held. A reconstruction may have been missed, and no other thickness was tried.", "The values leave out spin–orbit coupling."], "caution": "Some of these results are doubtful; see the notes after them.", "values": {"mean_surface_energy_J_per_m2": 0.52, "work_function_eV": [4.16, 4.31], "mean_tensile_surface_stress_averaged_over_directions_N_per_m": 0.8, "outer_atoms_move_out_from_slab_middle_A": [{"In": -0.04}, {"Bi": -0.11}]}, "structure": {"cell": {"a": 11.103, "b": 4.735, "c": 9.865, "beta": 115.57}, "sites": [["Ca", "2a", 0, 0, 0], ["In", "2c", 0, 0, 0.5], ["In", "4i", 0.4972, 0, 0.2626], ["Bi", "4i", 0.245, 0, 0.3684], ["Bi", "4i", 0.2538, 0, 0.8818]], "relaxed_in": "r²SCAN+rVV10", "starting_structure": "a calculated one from the Alexandria database", "slab": {"atoms": 24, "thickness_A": 16.5, "surface_cell": {"a": 4.74, "b": 9.3, "gamma": 75.3}}}, "ground_state": {"method": "r²SCAN+rVV10", "program": "dft", "energy_above_hull_meV_per_atom": 101, "magnetic_order": "none"}, "notes_on_the_results": {"notes": ["Another cut of this face, which the learned potential puts about as low or lower, wasn't calculated to the end or failed a check."]}, "run_times": {"this_property": ["The learned potential PET-OMat, first guess at the structure, which DFT may not use (8 atoms): 7 s on 4 vCPUs (AMD EPYC).", "The learned potential PET-OMat, screening and relaxations of candidate slabs, 3 runs (at most 112 atoms): from 41 s (1 face) to 3.8 min (16 faces) on 16 vCPUs (AMD EPYC), summing to 5.3 min.", "r²SCAN+rVV10 relaxation in a fixed cell, 5 runs (cell with vacuum): from 40 s (16 atoms, 64 k-points, 5 steps) to 3.0 min (32 atoms, 24 k-points, 12 steps) on 16 vCPUs, summing to 8.7 min.", "r²SCAN+rVV10 single point, 10 runs: from 23 s (8 atoms, 936 k-points) to 4.1 min (48 atoms, 36 k-points, cell with vacuum) on 16 vCPUs, summing to 14 min.", "Together these used 7.5 vCPU-hours.", "These runs were for 5 cuts of its faces together."]}}